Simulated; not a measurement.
{"formula": "ZrIr4Si2", "space_group": "Pnma", "property": "electric field gradients and quadrupole couplings", "method": {"name": "r²SCAN", "program": "dft", "known_error": "These runs use's own PAW data, which differ from the ground state's."}, "notes": ["The gradients are for atoms at rest. Vzz is the tensor's principal value of largest size. A coupling is the size of eQVzz/h, for the isotope's tabulated quadrupole moment Q (Stone, IAEA, INDC(NDS)-0833, 2021). A site's number counts its element's sites in the structure's order.", "Spin–orbit coupling is left out, which can move the gradients at and beside Ir. In our tests it moved some heavy elements' by next to nothing, and Bi's in Bi₂Se₃ by over half."], "caution": "Some of these results are doubtful; see the notes after them.", "structure": {"cell": {"a": 11.515, "b": 4.01, "c": 8.816}, "sites": [["Zr", "4c", 0.1751, 0.25, 0.1432], ["Ir", "4c", 0.1644, 0.25, 0.4914], ["Ir", "4c", 0.2266, 0.25, 0.8035], ["Ir", "4c", 0.443, 0.25, 0.1688], ["Ir", "4c", 0.5001, 0.25, 0.6127], ["Si", "4c", 0.3632, 0.25, 0.4157], ["Si", "4c", 0.4316, 0.25, 0.8771]], "relaxed_in": "r²SCAN", "starting_structure": "a guess, made by putting other elements into another crystal's structure, and relaxing or resizing it with learned potentials"}, "values": {"sites": {"Zr": {"Vzz_1e21_V_per_m2": 5.08, "asymmetry": 0.68, "isotope": "91Zr", "quadrupole_coupling_size_MHz": 21.6, "highest_NQR_line_MHz": 6.03}, "Ir1": {"Vzz_1e21_V_per_m2": -8.7, "asymmetry": 0.04, "Vzz_axis": "at 90° to its shortest bond (to Si)", "isotope": "191Ir", "quadrupole_coupling_size_MHz": 172, "highest_NQR_line_MHz": 85.8}, "Ir2": {"Vzz_1e21_V_per_m2": -7.31, "asymmetry": 0.01, "Vzz_axis": "at 79° to its shortest bond (to Si)", "isotope": "191Ir", "quadrupole_coupling_size_MHz": 144, "highest_NQR_line_MHz": 72.1}, "Ir3": {"Vzz_1e21_V_per_m2": 4.15, "asymmetry": 0.1, "Vzz_axis": "at 25° to its shortest bond (to Si)", "isotope": "191Ir", "quadrupole_coupling_size_MHz": 81.8, "highest_NQR_line_MHz": 41.0}, "Ir4": {"Vzz_1e21_V_per_m2": -8.17, "asymmetry": 0.38, "Vzz_axis": "towards a neighbouring Si", "isotope": "191Ir", "quadrupole_coupling_size_MHz": 161, "highest_NQR_line_MHz": 82.5}, "Si1": {"Vzz_1e21_V_per_m2": 2.05, "asymmetry": 0.57}, "Si2": {"Vzz_1e21_V_per_m2": 1.99, "asymmetry": 0.17}}}, "ground_state": {"method": "r²SCAN", "program": "dft", "energy_above_hull_meV_per_atom": 22, "magnetic_order": "none"}, "notes_on_the_results": {"notes": ["By Löwdin's projections in the DFT code, Ir1's d orbitals hold 8.06 electrons, and dxy + dx²−y² − (dxz + dyz)/2 − dz² is −0.11, with z along the axis of Vzz; Ir2's d orbitals hold 8.08 electrons, and dxy + dx²−y² − (dxz + dyz)/2 − dz² is −0.11, with z along the axis of Vzz; Ir4's d orbitals hold 8.09 electrons, and dxy + dx²−y² − (dxz + dyz)/2 − dz² is +0.05, with z along the axis of Vzz. These counts move charge from anions to cations, so they compare only between sites with like neighbours, and to about 0.03 electron. A positive imbalance makes Vzz more positive, but uneven p orbitals, which aren't counted, often outweigh it.", "The gradient at Ir1, Ir2, Ir3 and Ir4 is less sure than the known error says.", "At Zr, Si1 and Si2, a coarser mesh of k-points may change the gradient by up to a quarter, or by 0.04 × 10²¹ V/m² where it is small."]}, "run_times": {"this_property": ["r²SCAN single point with electric field gradients (28 atoms, 264 k-points): 4.6 min on 4 vCPUs (Intel Xeon).", "r²SCAN single point with electric field gradients on a coarser k-mesh as a check (28 atoms, 120 k-points): 2.8 min on 4 vCPUs (Intel Xeon).", "r²SCAN single point (28 atoms, 216 k-points): 69 s on 16 vCPUs (Intel Xeon).", "Together these used 48 vCPU-minutes."]}}